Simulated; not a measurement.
{"material": "amorphous Hf₀.₆Si₀.₄O₁.₇₁N₀.₁₉ on 4H-SiC", "family": "amorphous insulators on GaN and silicon carbide", "design": {"channel": "4H-SiC", "host": "Hf", "guest": "Si", "share": 0.4, "nitrogen": 0.1}, "what": "one periodic stack of amorphous Hf₀.₆Si₀.₄O₁.₇₁N₀.₁₉ and 4H-SiC(0001), with two interfaces", "formula": "Hf21C120H24N8O70Si134", "method": "Quenched from the melt with the learned potential PET-MAD, and partly relaxed in r²SCAN with the channel's inner planes held. The barriers use this stack's line-up, HSE06 edges for the channel, and dielectric-dependent PBE0 edges for the vibrating glass. The channel is two mirrored halves, whose backs are capped with hydrogen and face each other across a gap.", "check_against_measurements": {"summary": "Barriers for holes were compared with 18 photoemission values from three groups, mostly of simple oxides on GaN. A change of insulator within one group's values was 0.63 eV off, against 1.03 eV for predicting no change, but among the metal oxides alone it was hardly better than predicting no change. Barriers for electrons failed the same check (1.6 eV off, no better than no change), and oxynitrides, the interface's own dipole and the other properties are unchecked.", "properties": {"barrier for holes": {"bar": "missed, with an error in a change of 0.63 eV, where 0.5 was allowed and predicting no change gives 1.03", "least_change_taken_as_resolved": "0.65 eV"}}, "failed": {"barrier for electrons": "an error in a change of 1.63 eV, against a bar of 0.50 and 1.60 for predicting no change"}}, "known_limit": "Against 12 measured cases on GaN and SiC, ten of this method's conduction edges were within about 0.8 eV, as often high as low. MgO's was about 3 eV too low, and that of an oxide of Al and Ti 1.5 eV too high. So a change in the barrier for electrons between insulators was no better than predicting none.", "caveats": ["By our own rule, a cell is partly crystallised if its cations' strongest Bragg peak is over half a perfect crystal's. Glassy ones have 0.15 to 0.4 of it, and some lie between.", "The hybrid's gaps of these glasses can miss those of real films by about 2 eV either way. Silica's is 9.9 eV against a measured 8.9 (Afanas'ev and Stesmans, 2000), and MgO's barriers on GaN are 2.3 eV for holes and 0.1 for electrons, against a measured 1.2 and 2.8 (Supardan and colleagues, 2019)."], "against_photoemission": "This very pair wasn't compared. In the check's HfO₂ on 4H-SiC, the insulator's conduction edge over the channel's valence edge is 0.23 eV above one group's measured value, and the barrier for holes is 0.57 eV above one group's measured value. Nitrogen moves the valence edge, and this design may miss by another amount.", "quench_ps": 13.8, "partly_crystallised": false, "strongest_bragg_peak_of_the_cations": 0.282, "barriers_ev": {"electrons": 1.072, "holes": 2.136}, "r2scan_gap_at_one_k_point_ev": 2.68, "largest_force_left_ev_angstrom": 0.139, "structure_from_learned_potential": {"lattice_angstrom": [[9.228, 5.328, 0.0], [-9.228, 5.328, 0.0], [0.0, 0.0, 45.292]], "sites_fractional": [["Si", 0.9989, 0.5044, 0.6041], ["Si", 0.1601, 0.8353, 0.6037], ["Si", 0.9913, 0.9975, 0.6053], ["Si", 0.159, 0.3325, 0.6043], ["Si", 0.3244, 0.6691, 0.605], ["Si", 0.3297, 0.1685, 0.6056], ["Si", 0.4926, 0.4949, 0.6069], ["Si", 0.6523, 0.8301, 0.6067], ["Si", 0.4963, 0.0032, 0.6038], ["Si", 0.666, 0.3364, 0.6041], ["Si", 0.8261, 0.6638, 0.6055], ["Si", 0.8293, 0.1704, 0.6053], ["C", 0.1622, 0.6696, 0.5902], ["C", 0.3279, 0.0021, 0.5913], ["C", 0.1607, 0.1653, 0.5918], ["C", 0.3289, 0.5012, 0.5926], ["C", 0.4918, 0.8329, 0.5905], ["C", 0.4963, 0.3333, 0.5913], ["C", 0.6594, 0.6644, 0.5932], ["C", 0.825, 0.9991, 0.5928], ["C", 0.6645, 0.1692, 0.5908], ["C", 0.8321, 0.5029, 0.5907], ["C", 0.9916, 0.8318, 0.5909], ["C", 0.9955, 0.3353, 0.5908], ["Si", 0.1662, 0.6673, 0.549], ["Si", 0.3324, 0.0005, 0.5495], ["Si", 0.1657, 0.1661, 0.5497], ["Si", 0.3331, 0.5005, 0.55], ["Si", 0.4986, 0.8329, 0.5494], ["Si", 0.4992, 0.3333, 0.5496], ["Si", 0.6651, 0.6659, 0.5503], ["Si", 0.8315, 0.9996, 0.5502], ["Si", 0.6667, 0.1671, 0.5493], ["Si", 0.8334, 0.501, 0.5492], ["Si", 0.9981, 0.8327, 0.5494], ["Si", 0.999, 0.3335, 0.5493], ["C", 0.1667, 0.5, 0.5357], ["C", 0.3333, 0.8333, 0.5357], ["C", 0.1667, 1.0, 0.5357], ["C", 0.3333, 0.3333, 0.5357], ["C", 0.5, 0.6667, 0.5357], ["C", 0.5, 0.1667, 0.5357], ["C", 0.6667, 0.5, 0.5357], ["C", 0.8333, 0.8333, 0.5357], ["C", 0.6667, 1.0, 0.5357], ["C", 0.8333, 0.3333, 0.5357], ["C", 0.0, 0.6667, 0.5357], ["C", 0.0, 0.1667, 0.5357], ["Si", 0.1667, 0.5, 0.4939], ["Si", 0.3333, 0.8333, 0.4939], ["Si", 0.1667, 1.0, 0.4939], ["Si", 0.3333, 0.3333, 0.4939], ["Si", 0.5, 0.6667, 0.4939], ["Si", 0.5, 0.1667, 0.4939], ["Si", 0.6667, 0.5, 0.4939], ["Si", 0.8333, 0.8333, 0.4939], ["Si", 0.6667, 1.0, 0.4939], ["Si", 0.8333, 0.3333, 0.4939], ["Si", 0.0, 0.6667, 0.4939], ["Si", 0.0, 0.1667, 0.4939], ["C", 0.1667, 0.6667, 0.48], ["C", 0.3333, 0.0, 0.48], ["C", 0.1667, 0.1667, 0.48], ["C", 0.3333, 0.5, 0.48], ["C", 0.5, 0.8333, 0.48], ["C", 0.5, 0.3333, 0.48], ["C", 0.6667, 0.6667, 0.48], ["C", 0.8333, 0.0, 0.48], ["C", 0.6667, 0.1667, 0.48], ["C", 0.8333, 0.5, 0.48], ["C", 0.0, 0.8333, 0.48], ["C", 0.0, 0.3333, 0.48], ["Si", 0.1667, 0.6667, 0.4383], ["Si", 0.3333, 0.0, 0.4383], ["Si", 0.1667, 0.1667, 0.4383], ["Si", 0.3333, 0.5, 0.4383], ["Si", 0.5, 0.8333, 0.4383], ["Si", 0.5, 0.3333, 0.4383], ["Si", 0.6667, 0.6667, 0.4383], ["Si", 0.8333, 0.0, 0.4383], ["Si", 0.6667, 0.1667, 0.4383], ["Si", 0.8333, 0.5, 0.4383], ["Si", 0.0, 0.8333, 0.4383], ["Si", 0.0, 0.3333, 0.4383], ["C", 1.0, 0.5, 0.4245], ["C", 0.1667, 0.8333, 0.4245], ["C", 0.0, 0.0, 0.4245], ["C", 0.1667, 0.3333, 0.4245], ["C", 0.3333, 0.6667, 0.4245], ["C", 0.3333, 0.1667, 0.4245], ["C", 0.5, 0.5, 0.4245], ["C", 0.6667, 0.8333, 0.4245], ["C", 0.5, 1.0, 0.4245], ["C", 0.6667, 0.3333, 0.4245], ["C", 0.8333, 0.6667, 0.4245], ["C", 0.8333, 0.1667, 0.4245], ["Si", 1.0, 0.5, 0.3827], ["Si", 0.1667, 0.8333, 0.3827], ["Si", 0.0, 0.0, 0.3827], ["Si", 0.1667, 0.3333, 0.3827], ["Si", 0.3333, 0.6667, 0.3827], ["Si", 0.3333, 0.1667, 0.3827], ["Si", 0.5, 0.5, 0.3827], ["Si", 0.6667, 0.8333, 0.3827], ["Si", 0.5, 1.0, 0.3827], ["Si", 0.6667, 0.3333, 0.3827], ["Si", 0.8333, 0.6667, 0.3827], ["Si", 0.8333, 0.1667, 0.3827], ["C", 0.1667, 0.6667, 0.3688], ["C", 0.3333, 0.0, 0.3688], ["C", 0.1667, 0.1667, 0.3688], ["C", 0.3333, 0.5, 0.3688], ["C", 0.5, 0.8333, 0.3688], ["C", 0.5, 0.3333, 0.3688], ["C", 0.6667, 0.6667, 0.3688], ["C", 0.8333, 0.0, 0.3688], ["C", 0.6667, 0.1667, 0.3688], ["C", 0.8333, 0.5, 0.3688], ["C", 0.0, 0.8333, 0.3688], ["C", 0.0, 0.3333, 0.3688], ["H", 0.1667, 0.6667, 0.3451], ["H", 0.3333, 0.0, 0.3451], ["H", 0.1667, 0.1667, 0.3451], ["H", 0.3333, 0.5, 0.3451], ["H", 0.5, 0.8333, 0.3451], ["H", 0.5, 0.3333, 0.3451], ["H", 0.6667, 0.6667, 0.3451], ["H", 0.8333, 0.0, 0.3451], ["H", 0.6667, 0.1667, 0.3451], ["H", 0.8333, 0.5, 0.3451], ["H", 0.0, 0.8333, 0.3451], ["H", 0.0, 0.3333, 0.3451], ["Si", 0.0045, 0.5008, 0.9991], ["Si", 0.1702, 0.8347, 0.0014], ["Si", 0.0069, 0.0055, 0.0004], ["Si", 0.1758, 0.3309, 0.9966], ["Si", 0.3333, 0.6692, 0.0011], ["Si", 0.3372, 0.1673, 0.0012], ["Si", 0.5046, 0.5089, 0.9992], ["Si", 0.6714, 0.844, 0.9985], ["Si", 0.506, 0.0071, 1.0], ["Si", 0.6713, 0.3389, 0.9988], ["Si", 0.8366, 0.6692, 0.9995], ["Si", 0.8373, 0.1737, 0.0], ["C", 0.1678, 0.6673, 0.015], ["C", 0.3375, 0.0005, 0.0144], ["C", 0.1708, 0.1681, 0.0146], ["C", 0.3362, 0.5027, 0.0129], ["C", 0.5031, 0.837, 0.0132], ["C", 0.5049, 0.3404, 0.0129], ["C", 0.6718, 0.6747, 0.0129], ["C", 0.8375, 0.0053, 0.0134], ["C", 0.67, 0.173, 0.0142], ["C", 0.8375, 0.5036, 0.0132], ["C", 0.0022, 0.8353, 0.0136], ["C", 0.0077, 0.3358, 0.0126], ["Si", 0.1664, 0.6662, 0.056], ["Si", 0.3342, 0.9998, 0.0558], ["Si", 0.167, 0.1672, 0.0556], ["Si", 0.3332, 0.4997, 0.055], ["Si", 0.5008, 0.834, 0.0554], ["Si", 0.5011, 0.335, 0.0551], ["Si", 0.6675, 0.6683, 0.0551], ["Si", 0.8339, 0.0008, 0.0553], ["Si", 0.6671, 0.1681, 0.0555], ["Si", 0.834, 0.5005, 0.0552], ["Si", 0.0001, 0.8334, 0.0555], ["Si", 0.0019, 0.3337, 0.0548], ["C", 0.1667, 0.5, 0.0694], ["C", 0.3333, 0.8333, 0.0694], ["C", 0.1667, 1.0, 0.0694], ["C", 0.3333, 0.3333, 0.0694], ["C", 0.5, 0.6667, 0.0694], ["C", 0.5, 0.1667, 0.0694], ["C", 0.6667, 0.5, 0.0694], ["C", 0.8333, 0.8333, 0.0694], ["C", 0.6667, 1.0, 0.0694], ["C", 0.8333, 0.3333, 0.0694], ["C", 0.0, 0.6667, 0.0694], ["C", 0.0, 0.1667, 0.0694], ["Si", 0.1667, 0.5, 0.1112], ["Si", 0.3333, 0.8333, 0.1112], ["Si", 0.1667, 1.0, 0.1112], ["Si", 0.3333, 0.3333, 0.1112], ["Si", 0.5, 0.6667, 0.1112], ["Si", 0.5, 0.1667, 0.1112], ["Si", 0.6667, 0.5, 0.1112], ["Si", 0.8333, 0.8333, 0.1112], ["Si", 0.6667, 1.0, 0.1112], ["Si", 0.8333, 0.3333, 0.1112], ["Si", 0.0, 0.6667, 0.1112], ["Si", 0.0, 0.1667, 0.1112], ["C", 0.1667, 0.6667, 0.1251], ["C", 0.3333, 0.0, 0.1251], ["C", 0.1667, 0.1667, 0.1251], ["C", 0.3333, 0.5, 0.1251], ["C", 0.5, 0.8333, 0.1251], ["C", 0.5, 0.3333, 0.1251], ["C", 0.6667, 0.6667, 0.1251], ["C", 0.8333, 0.0, 0.1251], ["C", 0.6667, 0.1667, 0.1251], ["C", 0.8333, 0.5, 0.1251], ["C", 0.0, 0.8333, 0.1251], ["C", 0.0, 0.3333, 0.1251], ["Si", 0.1667, 0.6667, 0.1668], ["Si", 0.3333, 0.0, 0.1668], ["Si", 0.1667, 0.1667, 0.1668], ["Si", 0.3333, 0.5, 0.1668], ["Si", 0.5, 0.8333, 0.1668], ["Si", 0.5, 0.3333, 0.1668], ["Si", 0.6667, 0.6667, 0.1668], ["Si", 0.8333, 0.0, 0.1668], ["Si", 0.6667, 0.1667, 0.1668], ["Si", 0.8333, 0.5, 0.1668], ["Si", 0.0, 0.8333, 0.1668], ["Si", 0.0, 0.3333, 0.1668], ["C", 1.0, 0.5, 0.1806], ["C", 0.1667, 0.8333, 0.1806], ["C", 0.0, 0.0, 0.1806], ["C", 0.1667, 0.3333, 0.1806], ["C", 0.3333, 0.6667, 0.1806], ["C", 0.3333, 0.1667, 0.1806], ["C", 0.5, 0.5, 0.1806], ["C", 0.6667, 0.8333, 0.1806], ["C", 0.5, 1.0, 0.1806], ["C", 0.6667, 0.3333, 0.1806], ["C", 0.8333, 0.6667, 0.1806], ["C", 0.8333, 0.1667, 0.1806], ["Si", 1.0, 0.5, 0.2224], ["Si", 0.1667, 0.8333, 0.2224], ["Si", 0.0, 0.0, 0.2224], ["Si", 0.1667, 0.3333, 0.2224], ["Si", 0.3333, 0.6667, 0.2224], ["Si", 0.3333, 0.1667, 0.2224], ["Si", 0.5, 0.5, 0.2224], ["Si", 0.6667, 0.8333, 0.2224], ["Si", 0.5, 1.0, 0.2224], ["Si", 0.6667, 0.3333, 0.2224], ["Si", 0.8333, 0.6667, 0.2224], ["Si", 0.8333, 0.1667, 0.2224], ["C", 0.1667, 0.6667, 0.2363], ["C", 0.3333, 0.0, 0.2363], ["C", 0.1667, 0.1667, 0.2363], ["C", 0.3333, 0.5, 0.2363], ["C", 0.5, 0.8333, 0.2363], ["C", 0.5, 0.3333, 0.2363], ["C", 0.6667, 0.6667, 0.2363], ["C", 0.8333, 0.0, 0.2363], ["C", 0.6667, 0.1667, 0.2363], ["C", 0.8333, 0.5, 0.2363], ["C", 0.0, 0.8333, 0.2363], ["C", 0.0, 0.3333, 0.2363], ["H", 0.1667, 0.6667, 0.2599], ["H", 0.3333, 0.0, 0.2599], ["H", 0.1667, 0.1667, 0.2599], ["H", 0.3333, 0.5, 0.2599], ["H", 0.5, 0.8333, 0.2599], ["H", 0.5, 0.3333, 0.2599], ["H", 0.6667, 0.6667, 0.2599], ["H", 0.8333, 0.0, 0.2599], ["H", 0.6667, 0.1667, 0.2599], ["H", 0.8333, 0.5, 0.2599], ["H", 0.0, 0.8333, 0.2599], ["H", 0.0, 0.3333, 0.2599], ["O", 0.8417, 0.1916, 0.6414], ["N", 0.8348, 0.858, 0.7168], ["O", 0.6035, 0.7394, 0.7572], ["O", 0.2785, 0.3187, 0.6863], ["O", 0.4976, 0.8627, 0.9187], ["N", 0.6643, 0.6814, 0.909], ["Si", 0.4074, 0.3212, 0.6647], ["Hf", 0.4876, 0.6676, 0.9319], ["O", 0.2597, 0.7666, 0.6857], ["Si", 0.8263, 0.1772, 0.6766], ["O", 0.682, 0.3071, 0.7585], ["N", 0.6749, 0.8652, 0.9588], ["Hf", 0.6533, 0.482, 0.9305], ["O", 0.7937, 0.7252, 0.8503], ["N", 0.018, 0.5104, 0.961], ["N", 0.1189, 0.0206, 0.7634], ["O", 0.9978, 0.0779, 0.8406], ["Hf", 0.3365, 0.903, 0.8954], ["O", 0.229, 0.8361, 0.7545], ["Si", 0.7687, 0.7976, 0.8804], ["O", 0.3338, 0.183, 0.6421], ["O", 0.4607, 0.3913, 0.8249], ["O", 0.538, 0.0192, 0.8653], ["Hf", 0.8674, 0.3384, 0.9314], ["O", 0.4625, 0.3571, 0.9155], ["Hf", 0.0534, 0.2336, 0.87], ["O", 0.5259, 0.0163, 0.964], ["O", 0.9194, 0.8873, 0.8987], ["O", 0.6136, 0.8149, 0.6415], ["O", 0.7189, 0.5906, 0.7933], ["Hf", 0.758, 0.6726, 0.7439], ["O", 0.008, 0.9993, 0.9641], ["O", 0.4978, 0.7634, 0.7043], ["O", 0.1225, 0.9702, 0.6986], ["O", 0.0355, 0.3982, 0.8994], ["O", 0.2142, 0.365, 0.845], ["N", 0.6707, 0.2407, 0.8163], ["O", 0.7835, 0.2935, 0.6916], ["O", 0.9972, 0.6402, 0.6832], ["O", 0.3691, 0.1186, 0.7377], ["Si", 0.7439, 0.7263, 0.8163], ["Hf", 0.5893, 0.3677, 0.7966], ["O", 0.7165, 0.9155, 0.8713], ["O", 0.6857, 0.355, 0.9625], ["O", 0.0729, 0.7935, 0.8043], ["Si", 0.1628, 0.6715, 0.9504], ["O", 0.826, 0.6583, 0.6432], ["Hf", 0.4482, 0.0022, 0.8233], ["O", 0.9916, 0.2048, 0.6903], ["O", 0.2162, 0.6161, 0.8626], ["O", 0.4771, 0.4671, 0.6435], ["O", 0.8243, 0.1785, 0.9643], ["O", 0.0124, 0.5186, 0.6404], ["Hf", 0.5705, 0.2098, 0.7193], ["Si", 0.31, 0.3837, 0.8161], ["O", 0.1465, 0.3265, 0.6401], ["Si", 0.0944, 0.8429, 0.7705], ["Hf", 0.2691, 0.9182, 0.7144], ["O", 0.2654, 0.8902, 0.8526], ["Hf", 0.4794, 0.8558, 0.6674], ["O", 0.3256, 0.5174, 0.7961], ["O", 0.5895, 0.718, 0.8212], ["O", 0.6272, 0.0618, 0.7388], ["O", 0.7269, 0.5398, 0.7116], ["O", 0.9557, 0.7284, 0.7517], ["O", 0.4983, 0.0083, 0.6391], ["Hf", 0.7275, 0.1571, 0.7767], ["O", 0.8492, 0.8684, 0.797], ["Si", 0.6327, 0.9924, 0.9414], ["O", 0.2999, 0.0428, 0.9112], ["Si", 0.3078, 0.1639, 0.7704], ["O", 0.3408, 0.1532, 0.9665], ["N", 0.7318, 0.1137, 0.9138], ["O", 0.1447, 0.8333, 0.64], ["O", 0.9835, 0.9793, 0.6415], ["O", 0.9541, 0.4753, 0.8313], ["Hf", 0.9971, 0.8333, 0.6656], ["O", 0.9078, 0.2309, 0.8045], ["O", 0.1686, 0.8143, 0.9654], ["O", 0.3837, 0.1109, 0.7967], ["O", 0.5171, 0.5356, 0.9628], ["O", 0.6834, 0.3569, 0.6394], ["Si", 0.1464, 0.3423, 0.6751], ["O", 0.2151, 0.2327, 0.7953], ["Hf", 0.9906, 0.0815, 0.7982], ["Si", 0.8419, 0.3033, 0.8298], ["O", 0.4414, 0.3349, 0.7658], ["O", 0.3197, 0.5427, 0.9076], ["O", 0.5262, 0.318, 0.6866], ["O", 0.3277, 0.7815, 0.8089], ["O", 0.7111, 0.0155, 0.6856], ["Hf", 0.7843, 0.4792, 0.6741], ["O", 0.8885, 0.0934, 0.7553], ["O", 0.8265, 0.6718, 0.962], ["O", 0.4622, 0.022, 0.6959], ["O", 0.5811, 0.9661, 0.7955], ["N", 0.1829, 0.6994, 0.914], ["Hf", 0.6623, 0.9, 0.7253], ["O", 0.2005, 0.3156, 0.9619], ["O", 0.8303, 0.203, 0.8598], ["O", 0.3018, 0.6762, 0.6417], ["O", 0.1184, 0.1776, 0.9029], ["Hf", 0.0053, 0.0428, 0.7257], ["Si", 0.1849, 0.5593, 0.896], ["Hf", 0.8515, 0.848, 0.9398], ["O", 0.784, 0.4371, 0.9091], ["Hf", 0.469, 0.7237, 0.7911], ["O", 0.3178, 0.6727, 0.9641], ["Si", 0.1383, 0.62, 0.667], ["Hf", 0.2752, 0.2085, 0.9307], ["O", 0.1451, 0.4865, 0.6847], ["Si", 0.6976, 0.0558, 0.8786], ["Hf", 0.1395, 0.688, 0.8315]]}, "structure_after_r2scan": {"lattice_angstrom": [[9.228, 5.328, 0.0], [-9.228, 5.328, 0.0], [0.0, 0.0, 45.292]], "sites_fractional": [["Si", 0.9989, 0.5007, 0.6041], ["Si", 0.1614, 0.8328, 0.604], ["Si", 0.9927, 0.9949, 0.6055], ["Si", 0.1601, 0.3297, 0.6043], ["Si", 0.3248, 0.6655, 0.6048], ["Si", 0.3308, 0.1663, 0.6055], ["Si", 0.494, 0.4921, 0.6071], ["Si", 0.6533, 0.8269, 0.6065], ["Si", 0.497, 0.0001, 0.6042], ["Si", 0.6662, 0.333, 0.6042], ["Si", 0.8274, 0.6615, 0.6056], ["Si", 0.8302, 0.1669, 0.6052], ["C", 0.1624, 0.6666, 0.5903], ["C", 0.329, 0.9999, 0.5915], ["C", 0.1618, 0.1632, 0.5919], ["C", 0.3299, 0.4984, 0.5927], ["C", 0.4923, 0.8302, 0.5906], ["C", 0.4972, 0.331, 0.5912], ["C", 0.6605, 0.6619, 0.5932], ["C", 0.8262, 0.9965, 0.5928], ["C", 0.6651, 0.1662, 0.5909], ["C", 0.8323, 0.5, 0.5908], ["C", 0.9931, 0.8297, 0.591], ["C", 0.9964, 0.3325, 0.5909], ["Si", 0.1661, 0.6669, 0.5491], ["Si", 0.3325, 0.0001, 0.5496], ["Si", 0.1657, 0.1656, 0.5498], ["Si", 0.3334, 0.5, 0.55], ["Si", 0.4985, 0.8325, 0.5494], ["Si", 0.4995, 0.3329, 0.5496], ["Si", 0.6654, 0.6654, 0.5503], ["Si", 0.8317, 0.9991, 0.5502], ["Si", 0.6667, 0.1666, 0.5494], ["Si", 0.8335, 0.5004, 0.5493], ["Si", 0.9984, 0.8323, 0.5495], ["Si", 0.9991, 0.3331, 0.5493], ["C", 0.1667, 0.5, 0.5357], ["C", 0.3333, 0.8333, 0.5357], ["C", 0.1667, 1.0, 0.5357], ["C", 0.3333, 0.3333, 0.5357], ["C", 0.5, 0.6667, 0.5357], ["C", 0.5, 0.1667, 0.5357], ["C", 0.6667, 0.5, 0.5357], ["C", 0.8333, 0.8333, 0.5357], ["C", 0.6667, 1.0, 0.5357], ["C", 0.8333, 0.3333, 0.5357], ["C", 0.0, 0.6667, 0.5357], ["C", 0.0, 0.1667, 0.5357], ["Si", 0.1667, 0.5, 0.4939], ["Si", 0.3333, 0.8333, 0.4939], ["Si", 0.1667, 1.0, 0.4939], ["Si", 0.3333, 0.3333, 0.4939], ["Si", 0.5, 0.6667, 0.4939], ["Si", 0.5, 0.1667, 0.4939], ["Si", 0.6667, 0.5, 0.4939], ["Si", 0.8333, 0.8333, 0.4939], ["Si", 0.6667, 1.0, 0.4939], ["Si", 0.8333, 0.3333, 0.4939], ["Si", 0.0, 0.6667, 0.4939], ["Si", 0.0, 0.1667, 0.4939], ["C", 0.1667, 0.6667, 0.48], ["C", 0.3333, 0.0, 0.48], ["C", 0.1667, 0.1667, 0.48], ["C", 0.3333, 0.5, 0.48], ["C", 0.5, 0.8333, 0.48], ["C", 0.5, 0.3333, 0.48], ["C", 0.6667, 0.6667, 0.48], ["C", 0.8333, 0.0, 0.48], ["C", 0.6667, 0.1667, 0.48], ["C", 0.8333, 0.5, 0.48], ["C", 0.0, 0.8333, 0.48], ["C", 0.0, 0.3333, 0.48], ["Si", 0.1667, 0.6667, 0.4383], ["Si", 0.3333, 0.0, 0.4383], ["Si", 0.1667, 0.1667, 0.4383], ["Si", 0.3333, 0.5, 0.4383], ["Si", 0.5, 0.8333, 0.4383], ["Si", 0.5, 0.3333, 0.4383], ["Si", 0.6667, 0.6667, 0.4383], ["Si", 0.8333, 0.0, 0.4383], ["Si", 0.6667, 0.1667, 0.4383], ["Si", 0.8333, 0.5, 0.4383], ["Si", 0.0, 0.8333, 0.4383], ["Si", 0.0, 0.3333, 0.4383], ["C", 1.0, 0.5, 0.4245], ["C", 0.1667, 0.8333, 0.4245], ["C", 0.0, 0.0, 0.4245], ["C", 0.1667, 0.3333, 0.4245], ["C", 0.3333, 0.6667, 0.4245], ["C", 0.3333, 0.1667, 0.4245], ["C", 0.5, 0.5, 0.4245], ["C", 0.6667, 0.8333, 0.4245], ["C", 0.5, 1.0, 0.4245], ["C", 0.6667, 0.3333, 0.4245], ["C", 0.8333, 0.6667, 0.4245], ["C", 0.8333, 0.1667, 0.4245], ["Si", 1.0, 0.5, 0.3827], ["Si", 0.1667, 0.8333, 0.3827], ["Si", 0.0, 0.0, 0.3827], ["Si", 0.1667, 0.3333, 0.3827], ["Si", 0.3333, 0.6667, 0.3827], ["Si", 0.3333, 0.1667, 0.3827], ["Si", 0.5, 0.5, 0.3827], ["Si", 0.6667, 0.8333, 0.3827], ["Si", 0.5, 1.0, 0.3827], ["Si", 0.6667, 0.3333, 0.3827], ["Si", 0.8333, 0.6667, 0.3827], ["Si", 0.8333, 0.1667, 0.3827], ["C", 0.1667, 0.6667, 0.3688], ["C", 0.3333, 0.0, 0.3688], ["C", 0.1667, 0.1667, 0.3688], ["C", 0.3333, 0.5, 0.3688], ["C", 0.5, 0.8333, 0.3688], ["C", 0.5, 0.3333, 0.3688], ["C", 0.6667, 0.6667, 0.3688], ["C", 0.8333, 0.0, 0.3688], ["C", 0.6667, 0.1667, 0.3688], ["C", 0.8333, 0.5, 0.3688], ["C", 0.0, 0.8333, 0.3688], ["C", 0.0, 0.3333, 0.3688], ["H", 0.1667, 0.6667, 0.3451], ["H", 0.3333, 0.0, 0.3451], ["H", 0.1667, 0.1667, 0.3451], ["H", 0.3333, 0.5, 0.3451], ["H", 0.5, 0.8333, 0.3451], ["H", 0.5, 0.3333, 0.3451], ["H", 0.6667, 0.6667, 0.3451], ["H", 0.8333, 0.0, 0.3451], ["H", 0.6667, 0.1667, 0.3451], ["H", 0.8333, 0.5, 0.3451], ["H", 0.0, 0.8333, 0.3451], ["H", 0.0, 0.3333, 0.3451], ["Si", 0.0053, 0.4982, 0.9993], ["Si", 0.1711, 0.8325, 0.0012], ["Si", 0.007, 0.0029, 0.0007], ["Si", 0.1771, 0.3288, 0.9969], ["Si", 0.3341, 0.667, 0.0014], ["Si", 0.3378, 0.1645, 0.0013], ["Si", 0.5052, 0.5058, 0.9996], ["Si", 0.6717, 0.8407, 0.9989], ["Si", 0.5072, 0.0043, 0.0001], ["Si", 0.6721, 0.3358, 0.9993], ["Si", 0.837, 0.6666, 1.0], ["Si", 0.8394, 0.1723, 0.0005], ["C", 0.1688, 0.6657, 0.015], ["C", 0.3385, 0.9983, 0.0143], ["C", 0.1716, 0.1659, 0.0145], ["C", 0.337, 0.5009, 0.0129], ["C", 0.5033, 0.8347, 0.0133], ["C", 0.5052, 0.3376, 0.0129], ["C", 0.6722, 0.6721, 0.0131], ["C", 0.8381, 0.0034, 0.0134], ["C", 0.6708, 0.1704, 0.0143], ["C", 0.8382, 0.5013, 0.0133], ["C", 0.0033, 0.8333, 0.0136], ["C", 0.0095, 0.3344, 0.013], ["Si", 0.1665, 0.6659, 0.056], ["Si", 0.3343, 0.9992, 0.0558], ["Si", 0.1669, 0.1667, 0.0556], ["Si", 0.3333, 0.4994, 0.0551], ["Si", 0.5007, 0.8335, 0.0554], ["Si", 0.5011, 0.3344, 0.0551], ["Si", 0.6676, 0.668, 0.0552], ["Si", 0.834, 0.0004, 0.0553], ["Si", 0.6671, 0.1676, 0.0556], ["Si", 0.8342, 0.5001, 0.0553], ["Si", 0.0003, 0.833, 0.0555], ["Si", 0.0024, 0.3336, 0.0549], ["C", 0.1667, 0.5, 0.0694], ["C", 0.3333, 0.8333, 0.0694], ["C", 0.1667, 1.0, 0.0694], ["C", 0.3333, 0.3333, 0.0694], ["C", 0.5, 0.6667, 0.0694], ["C", 0.5, 0.1667, 0.0694], ["C", 0.6667, 0.5, 0.0694], ["C", 0.8333, 0.8333, 0.0694], ["C", 0.6667, 1.0, 0.0694], ["C", 0.8333, 0.3333, 0.0694], ["C", 0.0, 0.6667, 0.0694], ["C", 0.0, 0.1667, 0.0694], ["Si", 0.1667, 0.5, 0.1112], ["Si", 0.3333, 0.8333, 0.1112], ["Si", 0.1667, 1.0, 0.1112], ["Si", 0.3333, 0.3333, 0.1112], ["Si", 0.5, 0.6667, 0.1112], ["Si", 0.5, 0.1667, 0.1112], ["Si", 0.6667, 0.5, 0.1112], ["Si", 0.8333, 0.8333, 0.1112], ["Si", 0.6667, 1.0, 0.1112], ["Si", 0.8333, 0.3333, 0.1112], ["Si", 0.0, 0.6667, 0.1112], ["Si", 0.0, 0.1667, 0.1112], ["C", 0.1667, 0.6667, 0.1251], ["C", 0.3333, 0.0, 0.1251], ["C", 0.1667, 0.1667, 0.1251], ["C", 0.3333, 0.5, 0.1251], ["C", 0.5, 0.8333, 0.1251], ["C", 0.5, 0.3333, 0.1251], ["C", 0.6667, 0.6667, 0.1251], ["C", 0.8333, 0.0, 0.1251], ["C", 0.6667, 0.1667, 0.1251], ["C", 0.8333, 0.5, 0.1251], ["C", 0.0, 0.8333, 0.1251], ["C", 0.0, 0.3333, 0.1251], ["Si", 0.1667, 0.6667, 0.1668], ["Si", 0.3333, 0.0, 0.1668], ["Si", 0.1667, 0.1667, 0.1668], ["Si", 0.3333, 0.5, 0.1668], ["Si", 0.5, 0.8333, 0.1668], ["Si", 0.5, 0.3333, 0.1668], ["Si", 0.6667, 0.6667, 0.1668], ["Si", 0.8333, 0.0, 0.1668], ["Si", 0.6667, 0.1667, 0.1668], ["Si", 0.8333, 0.5, 0.1668], ["Si", 0.0, 0.8333, 0.1668], ["Si", 0.0, 0.3333, 0.1668], ["C", 1.0, 0.5, 0.1806], ["C", 0.1667, 0.8333, 0.1806], ["C", 0.0, 0.0, 0.1806], ["C", 0.1667, 0.3333, 0.1806], ["C", 0.3333, 0.6667, 0.1806], ["C", 0.3333, 0.1667, 0.1806], ["C", 0.5, 0.5, 0.1806], ["C", 0.6667, 0.8333, 0.1806], ["C", 0.5, 1.0, 0.1806], ["C", 0.6667, 0.3333, 0.1806], ["C", 0.8333, 0.6667, 0.1806], ["C", 0.8333, 0.1667, 0.1806], ["Si", 1.0, 0.5, 0.2224], ["Si", 0.1667, 0.8333, 0.2224], ["Si", 0.0, 0.0, 0.2224], ["Si", 0.1667, 0.3333, 0.2224], ["Si", 0.3333, 0.6667, 0.2224], ["Si", 0.3333, 0.1667, 0.2224], ["Si", 0.5, 0.5, 0.2224], ["Si", 0.6667, 0.8333, 0.2224], ["Si", 0.5, 1.0, 0.2224], ["Si", 0.6667, 0.3333, 0.2224], ["Si", 0.8333, 0.6667, 0.2224], ["Si", 0.8333, 0.1667, 0.2224], ["C", 0.1667, 0.6667, 0.2363], ["C", 0.3333, 0.0, 0.2363], ["C", 0.1667, 0.1667, 0.2363], ["C", 0.3333, 0.5, 0.2363], ["C", 0.5, 0.8333, 0.2363], ["C", 0.5, 0.3333, 0.2363], ["C", 0.6667, 0.6667, 0.2363], ["C", 0.8333, 0.0, 0.2363], ["C", 0.6667, 0.1667, 0.2363], ["C", 0.8333, 0.5, 0.2363], ["C", 0.0, 0.8333, 0.2363], ["C", 0.0, 0.3333, 0.2363], ["H", 0.1667, 0.6667, 0.2599], ["H", 0.3333, 0.0, 0.2599], ["H", 0.1667, 0.1667, 0.2599], ["H", 0.3333, 0.5, 0.2599], ["H", 0.5, 0.8333, 0.2599], ["H", 0.5, 0.3333, 0.2599], ["H", 0.6667, 0.6667, 0.2599], ["H", 0.8333, 0.0, 0.2599], ["H", 0.6667, 0.1667, 0.2599], ["H", 0.8333, 0.5, 0.2599], ["H", 0.0, 0.8333, 0.2599], ["H", 0.0, 0.3333, 0.2599], ["O", 0.8429, 0.1842, 0.6414], ["N", 0.8451, 0.8479, 0.7166], ["O", 0.6117, 0.7247, 0.7568], ["O", 0.2839, 0.3166, 0.6862], ["O", 0.4956, 0.852, 0.9186], ["N", 0.6658, 0.6725, 0.9097], ["Si", 0.4124, 0.3167, 0.6647], ["Hf", 0.4873, 0.6568, 0.9326], ["O", 0.2667, 0.7613, 0.6859], ["Si", 0.8321, 0.168, 0.6765], ["O", 0.6891, 0.2926, 0.759], ["N", 0.6734, 0.8569, 0.9591], ["Hf", 0.6575, 0.4748, 0.9308], ["O", 0.7989, 0.7097, 0.851], ["N", 0.0192, 0.5065, 0.9611], ["N", 0.1278, 0.007, 0.764], ["O", 0.005, 0.0674, 0.842], ["Hf", 0.3392, 0.8952, 0.8955], ["O", 0.235, 0.822, 0.7544], ["Si", 0.7738, 0.7828, 0.881], ["O", 0.336, 0.1792, 0.642], ["O", 0.4724, 0.3737, 0.8261], ["O", 0.5449, 0.0042, 0.8653], ["Hf", 0.8694, 0.3318, 0.9324], ["O", 0.4657, 0.3508, 0.9158], ["Hf", 0.0602, 0.2254, 0.8711], ["O", 0.5292, 0.0116, 0.964], ["O", 0.9255, 0.868, 0.8993], ["O", 0.616, 0.8088, 0.6414], ["O", 0.7276, 0.5764, 0.7942], ["Hf", 0.7656, 0.6596, 0.7435], ["O", 0.0067, 0.9946, 0.9643], ["O", 0.5028, 0.7539, 0.704], ["O", 0.1316, 0.9649, 0.6988], ["O", 0.0376, 0.3879, 0.9003], ["O", 0.2277, 0.3505, 0.8469], ["N", 0.6762, 0.221, 0.8168], ["O", 0.7884, 0.2837, 0.6913], ["O", 0.0053, 0.6379, 0.6835], ["O", 0.3786, 0.107, 0.7386], ["Si", 0.7524, 0.7121, 0.8168], ["Hf", 0.5991, 0.3527, 0.7971], ["O", 0.726, 0.9046, 0.8721], ["O", 0.6878, 0.3498, 0.9628], ["O", 0.0818, 0.7806, 0.8046], ["Si", 0.164, 0.6668, 0.9505], ["O", 0.8299, 0.6537, 0.6433], ["Hf", 0.4578, 0.9854, 0.8233], ["O", 0.9969, 0.1987, 0.69], ["O", 0.2177, 0.5986, 0.8629], ["O", 0.4813, 0.463, 0.6437], ["O", 0.8338, 0.1818, 0.9649], ["O", 0.0105, 0.5129, 0.6408], ["Hf", 0.5788, 0.2021, 0.7192], ["Si", 0.3215, 0.367, 0.8178], ["O", 0.1482, 0.3227, 0.6401], ["Si", 0.1017, 0.8291, 0.7707], ["Hf", 0.2759, 0.9108, 0.7148], ["O", 0.2724, 0.8758, 0.8522], ["Hf", 0.4842, 0.85, 0.6674], ["O", 0.3375, 0.4993, 0.7972], ["O", 0.598, 0.7053, 0.8212], ["O", 0.636, 0.05, 0.7386], ["O", 0.7361, 0.5277, 0.7111], ["O", 0.9609, 0.7138, 0.7525], ["O", 0.4995, 0.0014, 0.6395], ["Hf", 0.7357, 0.1411, 0.7765], ["O", 0.8588, 0.8555, 0.798], ["Si", 0.6276, 0.9783, 0.9412], ["O", 0.306, 0.037, 0.9112], ["Si", 0.3164, 0.1486, 0.7716], ["O", 0.3427, 0.148, 0.9665], ["N", 0.7334, 0.1014, 0.9145], ["O", 0.1463, 0.8276, 0.6404], ["O", 0.9863, 0.9744, 0.6417], ["O", 0.9603, 0.4579, 0.8313], ["Hf", 0.9986, 0.8294, 0.6661], ["O", 0.9141, 0.2139, 0.8054], ["O", 0.1691, 0.8099, 0.9651], ["O", 0.3918, 0.0937, 0.7972], ["O", 0.5181, 0.5293, 0.9631], ["O", 0.6825, 0.3501, 0.6396], ["Si", 0.1506, 0.3375, 0.675], ["O", 0.2243, 0.2154, 0.7973], ["Hf", 0.9991, 0.0685, 0.8], ["Si", 0.8476, 0.2865, 0.8302], ["O", 0.4481, 0.3205, 0.7672], ["O", 0.3197, 0.5299, 0.9087], ["O", 0.5254, 0.3068, 0.6872], ["O", 0.3356, 0.7621, 0.8093], ["O", 0.7191, 0.0057, 0.6857], ["Hf", 0.7957, 0.4727, 0.6731], ["O", 0.897, 0.0813, 0.756], ["O", 0.827, 0.6682, 0.9625], ["O", 0.4701, 0.0147, 0.6963], ["O", 0.5881, 0.9487, 0.7949], ["N", 0.1854, 0.6914, 0.9138], ["Hf", 0.6686, 0.887, 0.7249], ["O", 0.2041, 0.3125, 0.9621], ["O", 0.8365, 0.1889, 0.8606], ["O", 0.3015, 0.6699, 0.6416], ["O", 0.1142, 0.1611, 0.9042], ["Hf", 0.0147, 0.0333, 0.7266], ["Si", 0.1865, 0.5487, 0.8968], ["Hf", 0.8542, 0.8425, 0.9401], ["O", 0.7858, 0.4288, 0.909], ["Hf", 0.4766, 0.7055, 0.7909], ["O", 0.3185, 0.6687, 0.9641], ["Si", 0.1439, 0.617, 0.6667], ["Hf", 0.2788, 0.2036, 0.9312], ["O", 0.1479, 0.4814, 0.6845], ["Si", 0.7034, 0.0425, 0.8794], ["Hf", 0.1482, 0.6746, 0.8315]]}, "definitions": "The barrier for holes is the channel's valence edge less the insulator's, and that for electrons is the insulator's conduction edge less the channel's. By our own rule, the glass's valence edge passes over one filled level for every 20 anions, which in oxides usually puts it 0.2 to 0.7 eV under the highest, and with nitrogen can put it further. Its conduction edge passes over up to as many empty levels that are spread over fewer than ten atoms.", "run_times": ["r²SCAN and HSE06 on the channel's crystal (8 atoms): 8 s on 16 vCPUs (Intel Xeon).", "melt, quench and vibrations of the glass with PET-MAD, 6 runs (102 atoms): 2,027 to 3,447 s each on 4 vCPUs (AMD EPYC).", "r²SCAN relaxation of the glass in the DFT code, 6 runs (102 atoms): 190 to 937 s each on 16 vCPUs (AMD EPYC, Intel Xeon).", "levels of the glass in the DFT code, once with HSE06 and twice with dielectric-dependent PBE0, 6 runs (102 atoms): 334 to 642 s each on 16 vCPUs (AMD EPYC).", "melt and quench of the insulator on the channel with PET-MAD, 10 runs (281 atoms): 1,062 to 3,410 s each on 16 vCPUs (AMD EPYC, Intel Xeon).", "r²SCAN relaxation of the stack in the DFT code, 10 runs (377 atoms): 217 to 727 s each on 16 vCPUs (AMD EPYC, Intel Xeon)."]}